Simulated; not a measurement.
{"film": "CuAl", "face": "η₂-CuAl(001)", "precursor": "Cu(hfac)(cod)", "co_reactants": ["AlCl3", "H2"], "abbreviations": {"cod": "1,5-cyclooctadiene, C8H12", "Hhfac": "hexafluoroacetylacetone (enol), C5H2O2F6", "hfac": "hexafluoroacetylacetonate, C5HO2F6"}, "about": "A calculated cycle of thermal atomic layer deposition (ALD), in growth on one face of the film itself, so it says nothing of nucleation on another material. Its values are calculated, and use a measurement only where they say so. The precursor and the process may never have been tried, and volatility wasn't calculated. * marks an adsorbed species, (g) a gas and (s) a solid. Formulas show which atoms are joined, and no multiple bonds.", "caveat": "In rev-vdW-DF2's tests of this slab with Cl, CO and an adatom, a finer k-mesh than the energies' moved an energy of adsorption by up to 0.02 eV (1.6%), a wider cell (where the site was the same) by 0.01 eV (1.1%), and more held layers by 0.05 eV (3.6%), where the percentages are of those energies' mean size. The film is taken to be this form of the crystal, though it may grow in another, or be amorphous.", "series": ["Thermal ALD on η₂-CuAl(001) with AlCl3 and then H2, in which the metal's precursor changes", "Thermal ALD on η₂-CuAl(001) from Cu(hfac)(cod), in which the co-reactant changes", "Thermal ALD from Cu(hfac)(cod) and AlCl3 and then H2, in which the film or its face changes"], "conditions": "Cu(hfac)(cod) at 10 Pa for 2 s, then AlCl3 at 100 Pa for 10 s, then H2 at 100 Pa for 10 s, each followed by 5 s in vacuum. Single AlCl3 units are in equilibrium with larger molecules, which are taken to land as such units with no barrier.", "method": {"slab": "The slab was cut from the crystal at rev-vdW-DF2's lattice (a = 12.064, b = 4.085, c = 6.914 Å), and is 11.3 Å thick, with its lowest 70% of atoms held and Al and Cu outermost. That cell is monoclinic, with β = 124.9°. In rev-vdW-DF2 it had the lowest surface energy of 43 endings of 6 low-index faces that aren't polar, each in its smallest cell, at chemical potentials midway between those of the film's equilibria with its two neighbouring solids.", "dft": "Plane-wave PAW DFT in our DFT code. Each adsorbed fragment and each step was calculated alone on a slab about 11 to 14 Å wide. Learned potentials proposed poses and paths, and rev-vdW-DF2 gave the structures and the adsorbates' harmonic vibrations. r²SCAN+rVV10, optB88-vdW and RPBE are single points on those. optB88-vdW is close kin to rev-vdW-DF2, so their agreement shows little. RPBE has no dispersion, and can leave a molecule unbound on those structures, which acts as a false barrier to its landing, so its kinetics means little for bulky precursors.", "network": "The steps were listed by rule: the loss of each ligand, the scissions of small fragments, chosen transfers of H and of ligands, and the ways to volatile products. A step outside that list may be faster. A metal complex or silane that any of our cycles doses is taken only in the pose in which it lands, even where a step makes it on the face. Some have a form that is lower by 0.2 to about 2 eV, so such a step can be far too slow. A larger ligand breaks down only by the one or two routes that a rough search with the learned potential PET-MAD found easiest, and takes H in one order. That choice matters: for one Ru precursor, adding other cycles' carbon fragments cut the growth 7 to 600 times, and the precursor's own deposition thousands of times. The co-reactant by itself runs on all this cycle's steps, which depend on the precursor's ligands, so its own deposit, and whether growth counts as self-limited, can differ greatly between cycles on one face.", "rates": "Harmonic transition-state theory, on the adsorbates' own modes less a saddle's lowest, with those under 50 cm⁻¹ raised to that, and ideal gases with their full entropy. There's no tunnelling, and equivalent paths count once. Diffusion and a molecule's landing in its adsorbed state are assumed to have no barrier. An atom joins or leaves a solid, with no barrier, as a bare adatom. On a flat face a lone one usually lies well above the solid, so the last ligand may leave more easily at a real step or island. A metal atom can also do so with one of the face's O, as at a kink, and in a further run with one halogen. Either can give etching, which may or may not be real. Where DFT's layers of a compound film's own elements, or of Al or Zn, gather into islands, atoms also pass straight between those and the solids, which can speed etching as well as growth, though a step's values are a lone adatom's. Other atoms first have to leave theirs.", "simulation": "Our own mean-field rate equations, with 15 sites a nm² and nothing fitted to measurements, ran from the clean face for up to 100 cycles. Residues can go on building up for thousands, so even a growth that isn't marked as still changing may later fall, or stop. By-products never return, one with a metal, Si or B but no C or H leaves no faster than its vapour pressure in that functional allows (where it isn't also a reactant, and the calculated solids and 100 Pa of O2 can make it up; RPBE's is often many powers of ten above the others', and can give false etching), and the face keeps its structure. In a cycle, residues stay on top and block the face, and a solid that their chemical potentials favour is only noted. The precursor was also run by itself, on the steps that all its cycles on this face share, and once more with its metal's carbides, nitrides, oxides and phosphides free to grow and one atomic layer of the film within reach. Any carbon of its own can also become graphite, with no barrier, in a third such run, and in no other. In those three its own O, and its N except on a nitride, are crowded as its other fragments are. No other solid has a surface of its own, so the model can miss the growth of an oxide that ends a real window. The cycles ended sooner only where they repeated exactly, or were very slow to integrate. Any others are marked as still changing if their deposit varied by over 5% plus 0.005 atoms a nm² in the last 30, unless they swing. A swing's mean can depend on the time steps. The metal and each calculated compound of the film's two elements can grow, with no barrier to nucleation or to mixing, though a bare metal atom reaches a compound only through its pure solid, and one atomic layer of the earlier film can react in each cycle, or in the whole of a reactant's run by itself. Many windows rest on that depth. Bare foreign adatoms that are under 1e-20 a site name no solid, unless the face also holds islands of them, or bare carbon chains.", "crowding": "A fragment's binding weakens as in DFT's layers of it, or of one with the same two or more atoms other than H, and steeply beyond the densest, which a small cell can make too sharp for a large ligand. Any other, and NH3, is raised by the layer's spreading pressure times its van der Waals footprint, and if it's volatile by at most its binding. Any attraction in DFT's layers is left out, unless single atoms gather into islands. A gas with a calculated vapour pressure counts as volatile above 1e-4 Pa, a sharp switch that can itself start or stop the growth. Only this cycle's own layers lend their curves, so another cycle on this face may crowd the same fragment differently. A molecule that may lie on top of the layer takes almost no room, so one that evaporates slowly can pile up past a layer. A metal complex's saddle is raised as its reactants are, and any other by the mean of its two sides. There are no hydrogen bonds between unlike species, so NH3 and H2O are hindered too much. In 5678 of our rev-vdW-DF2 calculations of a fragment or a saddle in a layer of another, made after this rule was chosen, the mean rise was 0.52 eV, and 0.80 eV by this rule, whose mean error was 0.50 eV (77% of the rises' mean size). 40% of those layers were of O, CO, Cl or F, and 75% on pure metals. A full layer can jam, since a step's products need their whole size in it, which can give a false lack of growth. Growth can be very sensitive to those sizes: making one residue 7% smaller cut one cycle's a hundredfold, and giving fragments that differ only in H their own sizes, in place of one, moved some onsets by over 200 K, in several functionals alike. The model also assumes that H crowds only H, that bare metal atoms crowd only each other, that a co-reactant's own O, N, halogen, Si, B, Al or Zn species crowd only each other (but for O beside a halide or oxide precursor), and that all the rest crowd each other. In DFT's layers those groups do crowd each other. The assumption stands in for a real layer's defects and for reactions on top of it, so the groups' amounts can add up to more than a real face holds. One further run has a single group. Where a layer was calculated in two cells, and its lone fragment binds more strongly in the wider one than in the narrower, that gain is left out, as is any smaller repulsion."}, "checks_against_measurements": ["This model missed our pass mark against published processes (70% of each outcome right, and temperatures within 50 K, better than guessing their median and 75% in order). So did an earlier version, whose cases guided its changes. It ran at its own doses, on flat faces, and is fitted to no case, but wasn't built blind to any. Growth counted, self-limited or not, at any temperature that the paper tried, unless one foreign solid stayed favoured. The figures are rev-vdW-DF2's. Its new cases are too few for a pass. Of 6 processes that grew the metal, it grew it in 3, but all of those are just old cases with one more dose. In 6 that grew an oxide or a nitride, it grew no metal, but nothing else either. For 7 precursors, its temperatures of decomposition were a mean 219 K from the published ones (42% of the absolute temperature; +162 K with its sign), or 120 K (23%; +40 K) if their carbon can become graphite, against 85 K for guessing their median. Many of the published ones are only upper bounds, and one is disputed. On the old cases, which are no test of the changes, it grew the metal in 19 of the 24 that did (RPBE in 4, and rev-vdW-DF2 in 2 if every adsorbate crowds every other), and wrongly in 3 of the 11 that didn't. It was off by 78 K (16%; +58 K) in 18 lowest reported temperatures of growth, against 47 K for guessing, and by 267 K (50%; +255 K) in 8 of decomposition, or 126 K (24%; +37 K) with graphite, against 86 K. Temperatures outside 50 to 650 °C count as those ends, and without graphite 9 of the 15 precursors didn't decompose below 650 °C. Most of the processes that grew the metal burn the ligands of Ru, Rh or Ir, and none confirms the model's growth from a chloride, or of a silicide or an aluminide.", "The model also missed our pass mark on published processes for Co, Cu, Ni, Pt, W and four nitrides, with no silicide or aluminide among them. They were listed beforehand, but the model was then changed after runs on closely related cycles, and a few weren't calculated. In rev-vdW-DF2 it grew the metal in 13 of 15 that did (7 if every adsorbate crowds every other, and 4 in RPBE), though two of those were only a Cu precursor's own decomposition. The count stayed at 13 until more of nitrogen's steps were added, which made it 14, but that came after these results had been seen, so the gain is no test. It grew the metal in just 2 of 12 more that had been set aside as poorer tests. It grew a conducting nitride in 2 of 10 that did, and only from 450 °C. Of 28 that gave an oxide, another nitride or nothing, it wrongly grew the conductor in 11 (4 with that crowding), and nothing in 14. With O₂ or O₃ as the only co-reactant, all 12 processes of Co, Cu, Ni and W really gave oxides, but it gave the metal in 7. It was off by a mean 122 K (23% of the absolute temperature; +89 K with its sign) in 11 lowest reported temperatures of growth, most of all on the nitrides, against 79 K for guessing their median. In 11 temperatures of decomposition, many only bounds and none on Cu or Ni, it was off by 264 K (51%; +264 K), or 135 K (26%; +84 K) with graphite, against 66 K. Those figures count as 650 °C the 2 that didn't grow below that, and the 7 that didn't decompose (1 with graphite).", "Against the tabulated enthalpies of 26 whole reactions of 12 precursors (halides, carbonyls and RuO₄), for each molecule of precursor, the mean absolute error was 1.57 eV (47% of the mean size) in rev-vdW-DF2, 1.59 (47%) in r²SCAN+rVV10, 1.94 (57%) in optB88-vdW and 1.76 (52%) in RPBE. Every one was too far uphill in every method, so the methods' spread doesn't show this error. VASP repeated three of them in all but RPBE, and was a further 0.05 to 0.36 eV uphill (2% to 13% of the error). In rev-vdW-DF2, 93 differences between them of over 0.3 eV (5.1 on average) were 15% off, and 95% had the right sign. So rev-vdW-DF2 missed our pass mark (0.5 eV and 15%). For 3 that burn two precursors' ligands, the mean absolute error was 5.53 eV (8.9% of the mean size) in rev-vdW-DF2, 4.46 (7.1%) in r²SCAN+rVV10, 5.67 (9.1%) in optB88-vdW and 4.88 (7.8%) in RPBE. So rev-vdW-DF2 missed our pass mark (the same).", "Against 15 barriers of small molecules on Ru, Rh, Ir and NiAl, derived from measurements (three are those of functionals that match molecular beams, one of them RPBE), the mean absolute error was 0.41 eV (46% of the mean size) in rev-vdW-DF2, 0.50 (55%) in r²SCAN+rVV10, 0.35 (39%) in optB88-vdW and 0.16 (18%) in RPBE. On average rev-vdW-DF2 put the 7 from the gas 0.56 eV (77%) too low, the 5 splittings on the surface 0.29 eV (31%) too low and the 3 recombinations 0.28 eV (22%) too high. In rev-vdW-DF2, 29 differences between them of over 0.2 eV (0.87 on average) were 58% off, and 86% had the right sign. So rev-vdW-DF2 missed our pass mark (0.2 eV and 25%, with differences under 50% off and 85% right in sign). RPBE met it. Trends between faces are barely tested. No measured case had a halogen, a precursor or a large ligand, or was on Mo or a silicide.", "Against 9 binding energies of H, O and small molecules on Ru, Rh and Ir, derived from measurements, the mean absolute error was 0.33 eV (29% of the mean size) in rev-vdW-DF2, 0.49 (43%) in r²SCAN+rVV10, 0.33 (29%) in optB88-vdW and 0.29 (25%) in RPBE. In rev-vdW-DF2, all of them were too strong. RPBE's error is mostly that of NH₃ and two alkanes, which it binds too weakly or not at all. In rev-vdW-DF2, 7 differences between them of over 0.2 eV (0.61 on average) were 25% off, and 100% had the right sign. So rev-vdW-DF2 missed our pass mark (0.2 eV and 25%, with differences under 50% off and 85% right in sign). Trends between faces are barely tested. No measured case had a halogen, a precursor or a large ligand, or was on Mo or a compound."], "this_network": {"fragments": 132, "steps": {"with a saddle": 166, "with no saddle on their lowest proposed path": 4, "with an estimated top": 4, "dropped, since a fragment of theirs falls apart by itself": 2, "left out for want of a value": 1}, "layers": 17, "left_out": ["AlH(hfac)* → AlH* + hfac*"]}, "how_steps_are_given": "Each functional's list is the reaction energy and the barrier (electronic, in eV), and log10 of the rate constant per second at 200, 300 and 400 °C. All are for the bare face, and count from reactants that lie apart, so crowding changes them. A rate is the constant times each reactant's coverage, and a landing's is for one site at its dose's pressure. The bonds and the prefactor are rev-vdW-DF2's, and the prefactor goes with the electronic barrier at 300 °C. The lists of fastest steps rank only scissions, chosen transfers and desorption, and not additions or most other reverse steps, which may be faster.", "cycle": {"simulation": "rev-vdW-DF2's at 400 °C", "outcome": "no growth of CuAl", "route": "A closed route for one unit of film, which doesn't run at any useful rate. It's pieced together from the commonest steps in any of that simulation's cycles, with a preference for taking up a co-reactant and for ordinary by-products.", "net": {"reaction": "Cu(hfac)(cod)(g) + 1/2 [AlCl3]2(g) + 10 H2(g) → CuAl(s) + cod(g) + CH3CCH(g) + C2H4(g) + 3 HCl(g) + 2 H2O(g) + 6 HF(g)", "electronic energy, and free energy at 200, 300 and 400 °C with each gas at 1 bar, in eV": {"rev-vdW-DF2": [0.62, -1.27, -1.89, -2.47], "r²SCAN+rVV10": [0.77, -1.11, -1.73, -2.31], "optB88-vdW": [1.13, -0.76, -1.37, -1.96], "RPBE": [-1.28, -3.17, -3.78, -4.36]}, "agreement": "The functionals agree on the sign at 300 °C, where they differ by up to 2.41 eV, or 110% of its mean size.", "by_other_methods": {"about": "Enthalpy at 298 K, partly from measurement. The gases and the solid's free atoms are in each method, in Gaussians, with rev-vdW-DF2's vibrations. The atoms condense by their elements' measured enthalpies of sublimation (CRC Handbook, 2000), and a compound forms from its elements in rev-vdW-DF2. It has no spin–orbit coupling, whose lowering of a heavy atom would put deposition further downhill. No rate or simulation uses it. Against the tabulated enthalpies of 12 reductions of gaseous halides and oxides by H₂, the mean absolute error was 0.46 eV (20% of the mean size) in ωB97M-V, 0.55 (23%) in ωB97M(2) and 0.35 (15%) in CCSD(T). So ωB97M-V missed our pass mark (0.5 eV and 15%). On the 26 reactions by which the slabs' methods were checked, the mean absolute error was 0.72 eV (21% of the mean size) in ωB97M-V, 0.85 (25%) in ωB97M(2) and 0.32 (9.4%) in CCSD(T). On the 3 that burn ligands, the mean absolute error was 1.68 eV (2.7% of the mean size) in ωB97M-V, 1.68 (2.7%) in ωB97M(2) and 0.32 (2.1%) in CCSD(T) (on the 1 that gave a value). No scored case had Rh or Ir.", "enthalpy_at_25_°C_eV": {"ωB97M-V": 0.84, "ωB97M(2)": 1.0}}}, "doses": [{"dose": "Cu(hfac)(cod)", "sum": "Cu(hfac)(cod)(g) → Cu(s) + cod(g) + CCCHC(C)O* + 6 F* + O*", "steps": [{"step": "Cu(hfac)(cod)(g) → Cu(hfac)(cod)*", "rev-vdW-DF2": [-3.26, 0.0, 3.6, 3.6, 3.5], "r²SCAN+rVV10": [-3.56, 0.0, 3.6, 3.6, 3.5], "optB88-vdW": [-3.63, 0.0, 3.6, 3.6, 3.5], "RPBE": [-1.13, 0.0, 3.6, 3.6, 3.5]}, {"step": "Cu(hfac)(cod)* → Cu(CF2C(O)CHC(CF3)O)(cod)* + F*, with no saddle by assumption", "note": "Many starts of Cu(hfac)(cod)* fell apart as they relaxed on the learned potential PET-MAD, so the simulation lets it split and rejoin with no saddle, beside any path that has one. DFT didn't test that.", "reaction_energy_eV": {"rev-vdW-DF2": -1.88, "r²SCAN+rVV10": -1.76, "optB88-vdW": -2.05, "RPBE": -1.58}}, {"step": "Cu(CF2C(O)CHC(CF3)O)(cod)* → Cu(cod)* + CF2C(O)CHC(CF3)O*", "rev-vdW-DF2": [-0.77, 10.4, 11.1, 11.6], "r²SCAN+rVV10": [-0.86, 0.35, 10.2, 10.9, 11.5], "optB88-vdW": [-0.56, 0.38, 9.9, 10.7, 11.2], "RPBE": [-0.91, 0.0, 13.0, 13.1, 13.1], "bonds_at_the_saddle": "Cu–O 2.77 Å", "log10_prefactor": 14.0}, {"step": "CF2C(O)CHC(CF3)O* → CF3C(O)CHC(CF)O* + F*", "note": "Its lowest proposed path had no saddle. Any further barrier is the height of a pose on that path over the lowest one.", "rev-vdW-DF2": [-1.8, 0.08, 12.2, 12.3, 12.4], "r²SCAN+rVV10": [-1.74, 0.1, 12.0, 12.1, 12.2], "optB88-vdW": [-1.96, 0.04, 12.5, 12.6, 12.6], "RPBE": [-1.72, 0.14, 11.5, 11.7, 11.9], "log10_prefactor": 13.0}, {"step": "CF3C(O)CHC(CF)O* → CF2C(O)CHC(CF)O* + F*", "rev-vdW-DF2": [-1.53, 0.24, 10.1, 10.5, 10.8], "r²SCAN+rVV10": [-1.55, 0.23, 10.2, 10.6, 10.9], "optB88-vdW": [-1.69, 0.21, 10.4, 10.7, 11.0], "RPBE": [-1.03, 0.4, 8.4, 9.2, 9.7], "bonds_at_the_saddle": "C–F 1.58 Å", "log10_prefactor": 12.6}, {"step": "Cu(cod)* → Cu* + cod*", "rev-vdW-DF2": [0.15, 0.94, 3.1, 4.9, 6.1], "r²SCAN+rVV10": [0.62, 1.47, -2.5, 0.2, 2.2], "optB88-vdW": [-0.08, 0.7, 5.7, 7.0, 7.9], "RPBE": [-0.13, 0.56, 7.2, 8.2, 8.9], "bonds_at_the_saddle": "Cu–C 4.13 Å", "log10_prefactor": 13.2}, {"step": "cod* → cod(g)", "rev-vdW-DF2": [1.38, 1.38, 3.5, 6.0, 7.8], "r²SCAN+rVV10": [1.35, 1.35, 3.8, 6.3, 8.0], "optB88-vdW": [1.53, 1.53, 1.9, 4.7, 6.6], "RPBE": [0.26, 0.26, 13.0, 13.1, 13.1], "log10_prefactor": 18.1}, {"step": "CF2C(O)CHC(CF)O* → CC(O)CHC(CF2)O* + F*", "rev-vdW-DF2": [-2.48, 0.4, 8.9, 9.6, 10.2], "r²SCAN+rVV10": [-2.61, 0.4, 8.9, 9.6, 10.2], "optB88-vdW": [-2.48, 0.42, 8.6, 9.4, 10.0], "RPBE": [-2.77, 0.37, 9.2, 9.9, 10.4], "bonds_at_the_saddle": "C–F 1.72 Å", "log10_prefactor": 13.1}, {"step": "CC(O)CHC(CF2)O* → CC(O)CHC(CF)O* + F*", "rev-vdW-DF2": [-1.58, 0.18, 11.2, 11.5, 11.7], "r²SCAN+rVV10": [-1.69, 0.16, 11.5, 11.7, 11.9], "optB88-vdW": [-1.72, 0.12, 11.9, 12.1, 12.2], "RPBE": [-1.39, 0.28, 10.2, 10.7, 11.0], "bonds_at_the_saddle": "C–F 1.82 Å", "log10_prefactor": 13.1}, {"step": "CC(O)CHC(CF)O* → CC(O)CHC(C)O* + F*", "rev-vdW-DF2": [-2.13, 0.15, 12.2, 12.4, 12.6], "r²SCAN+rVV10": [-2.06, 0.29, 10.7, 11.2, 11.5], "optB88-vdW": [-2.17, 0.09, 12.8, 12.9, 13.0], "RPBE": [-2.11, 0.1, 12.8, 12.9, 13.0], "bonds_at_the_saddle": "C–F 1.93 Å", "log10_prefactor": 13.7}, {"step": "CC(O)CHC(C)O* → CCCHC(C)O* + O*", "rev-vdW-DF2": [-0.87, 0.96, 3.5, 5.2, 6.5], "r²SCAN+rVV10": [-0.66, 1.09, 2.1, 4.1, 5.5], "optB88-vdW": [-1.11, 0.77, 5.5, 6.9, 7.9], "RPBE": [-0.94, 0.9, 4.1, 5.8, 6.9], "bonds_at_the_saddle": "C–O 1.90 Å", "log10_prefactor": 13.7}, {"step": "Cu* → Cu(s)", "reaction_energy_eV": {"rev-vdW-DF2": -0.56, "r²SCAN+rVV10": -0.84, "optB88-vdW": -0.5, "RPBE": -0.47}}]}, {"dose": "AlCl3", "sum": "Cu(s) + 1/2 [AlCl3]2(g) → CuAl(s) + 3 Cl*", "steps": [{"step": "[AlCl3]2(g) → 2 AlCl3*", "times": "1/2", "rev-vdW-DF2": [-3.16, 0.0, 4.6, 3.9, 2.5], "r²SCAN+rVV10": [-3.32, 0.0, 4.7, 4.5, 3.7], "optB88-vdW": [-3.26, 0.0, 4.7, 4.1, 2.8], "RPBE": [-1.91, 0.0, 2.6, 1.1, 0.0]}, {"step": "AlCl3* → AlCl2* + Cl*", "rev-vdW-DF2": [0.15, 0.56, 7.0, 8.0, 8.7], "r²SCAN+rVV10": [0.25, 0.76, 4.9, 6.3, 7.2], "optB88-vdW": [0.13, 0.55, 7.1, 8.1, 8.8], "RPBE": [0.26, 0.75, 5.0, 6.4, 7.3], "bonds_at_the_saddle": "Al–Cl 2.87 Å", "log10_prefactor": 12.9}, {"step": "AlCl2* → AlCl* + Cl*", "rev-vdW-DF2": [0.0, 0.42, 8.9, 9.7, 10.2], "r²SCAN+rVV10": [0.17, 0.71, 5.9, 7.2, 8.1], "optB88-vdW": [-0.07, 0.31, 10.1, 10.6, 11.1], "RPBE": [-0.07, 0.23, 11.0, 11.4, 11.7], "bonds_at_the_saddle": "Al–Cl 3.27 Å", "log10_prefactor": 13.4}, {"step": "AlCl* → Al* + Cl*", "rev-vdW-DF2": [-0.11, 0.31, 9.3, 9.9, 10.3], "r²SCAN+rVV10": [-0.07, 0.44, 7.8, 8.7, 9.2], "optB88-vdW": [-0.15, 0.29, 9.5, 10.0, 10.4], "RPBE": [-0.2, 0.31, 9.2, 9.8, 10.2], "bonds_at_the_saddle": "Al–Cl 3.21 Å", "log10_prefactor": 12.6}, {"step": "9/4 Cu(s) + Al* → 1/4 Cu9Al4(s)", "times": "4/9", "reaction_energy_eV": {"rev-vdW-DF2": -0.84, "r²SCAN+rVV10": -1.13, "optB88-vdW": -0.69, "RPBE": -0.91}}, {"step": "1/5 Cu9Al4(s) + Al* → 9/5 CuAl(s)", "times": "5/9", "reaction_energy_eV": {"rev-vdW-DF2": -0.4, "r²SCAN+rVV10": -0.63, "optB88-vdW": -0.31, "RPBE": -0.45}}]}, {"dose": "H2", "sum": "CCCHC(C)O* + 10 H2(g) + 3 Cl* + 6 F* + O* → CH3CCH(g) + C2H4(g) + 3 HCl(g) + 2 H2O(g) + 6 HF(g)", "steps": [{"step": "CCCHC(C)O* → CHCC* + CCO*", "rev-vdW-DF2": [0.82, 1.5, -1.4, 1.3, 3.3], "r²SCAN+rVV10": [0.83, 1.46, -1.0, 1.6, 3.5], "optB88-vdW": [0.73, 1.5, -1.4, 1.4, 3.3], "RPBE": [0.56, 1.14, 2.5, 4.5, 6.0], "bonds_at_the_saddle": "C–C 2.09 Å", "log10_prefactor": 14.5}, {"step": "CCO* → C2* + O*", "rev-vdW-DF2": [-0.35, 0.79, 4.6, 6.0, 7.0], "r²SCAN+rVV10": [-0.41, 0.9, 3.5, 5.1, 6.2], "optB88-vdW": [-0.48, 0.73, 5.3, 6.5, 7.4], "RPBE": [-0.19, 1.17, 0.6, 2.7, 4.1], "bonds_at_the_saddle": "C–O 1.77 Å", "log10_prefactor": 13.0}, {"step": "H2(g) → H2*", "times": "10", "rev-vdW-DF2": [-0.05, 0.0, 5.8, 5.7, 5.7], "r²SCAN+rVV10": [-0.05, 0.0, 5.8, 5.7, 5.7], "optB88-vdW": [-0.06, 0.0, 5.8, 5.7, 5.7], "RPBE": [0.01, 0.01, 5.8, 5.7, 5.7]}, {"step": "H2* → 2 H*", "times": "10", "rev-vdW-DF2": [-0.36, 0.49, 6.2, 6.9, 7.3], "r²SCAN+rVV10": [-0.34, 0.64, 4.6, 5.6, 6.2], "optB88-vdW": [-0.46, 0.47, 6.5, 7.1, 7.5], "RPBE": [-0.26, 0.63, 4.7, 5.7, 6.3], "bonds_at_the_saddle": "H–H 0.97 Å", "log10_prefactor": 11.2}, {"step": "CHCC* + H* → CH2CC*", "rev-vdW-DF2": [-0.56, 0.68, 6.1, 7.3, 8.1], "r²SCAN+rVV10": [-0.63, 0.71, 5.7, 7.0, 7.9], "optB88-vdW": [-0.45, 0.74, 5.4, 6.7, 7.6], "RPBE": [-0.51, 0.66, 6.3, 7.5, 8.3], "bonds_at_the_saddle": "C–H 1.72 Å", "log10_prefactor": 13.2}, {"step": "CH2CC* + H* → CH3CC*", "rev-vdW-DF2": [-0.06, 1.26, -0.5, 1.8, 3.5], "r²SCAN+rVV10": [-0.13, 1.23, -0.2, 2.1, 3.7], "optB88-vdW": [-0.03, 1.38, -1.7, 0.8, 2.6], "RPBE": [-0.42, 1.34, -1.3, 1.2, 2.9], "bonds_at_the_saddle": "C–H 1.68 Å", "log10_prefactor": 12.9}, {"step": "CH3CC* + H* → CH3CCH*", "rev-vdW-DF2": [-0.78, 0.79, 3.9, 5.3, 6.3], "r²SCAN+rVV10": [-0.76, 0.82, 3.6, 5.0, 6.1], "optB88-vdW": [-0.75, 0.9, 2.7, 4.3, 5.4], "RPBE": [-0.77, 1.06, 1.0, 2.9, 4.2], "bonds_at_the_saddle": "C–H 1.83 Å", "log10_prefactor": 12.2}, {"step": "CH3CCH* → CH3CCH(g)", "rev-vdW-DF2": [1.94, 1.94, -3.0, 0.5, 2.9], "r²SCAN+rVV10": [1.94, 1.94, -2.9, 0.5, 2.9], "optB88-vdW": [2.07, 2.07, -4.3, -0.6, 1.9], "RPBE": [1.35, 1.35, 3.3, 5.7, 7.3], "log10_prefactor": 17.6}, {"step": "C2* + H* → CHC*", "rev-vdW-DF2": [-0.29, 0.59, 6.5, 7.6, 8.3], "r²SCAN+rVV10": [-0.19, 0.69, 5.5, 6.8, 7.6], "optB88-vdW": [-0.25, 0.66, 5.8, 7.0, 7.9], "RPBE": [-0.43, 0.7, 5.4, 6.6, 7.5], "bonds_at_the_saddle": "C–H 1.77 Å", "log10_prefactor": 12.8}, {"step": "CHC* + H* → C2H2*", "rev-vdW-DF2": [-0.93, 0.63, 5.5, 6.6, 7.4], "r²SCAN+rVV10": [-0.93, 0.64, 5.4, 6.5, 7.3], "optB88-vdW": [-0.89, 0.76, 4.1, 5.5, 6.5], "RPBE": [-0.95, 0.85, 3.1, 4.7, 5.7], "bonds_at_the_saddle": "C–H 1.67 Å", "log10_prefactor": 12.2}, {"step": "C2H2* + H* → CH2CH*", "rev-vdW-DF2": [-0.24, 0.78, 4.9, 6.3, 7.3], "r²SCAN+rVV10": [-0.21, 0.87, 4.0, 5.5, 6.6], "optB88-vdW": [-0.16, 0.85, 4.2, 5.7, 6.8], "RPBE": [-0.18, 0.85, 4.2, 5.7, 6.8], "bonds_at_the_saddle": "C–H 1.55 Å", "log10_prefactor": 13.2}, {"step": "CH2CH* + H* → C2H4*", "rev-vdW-DF2": [-0.82, 0.51, 7.8, 8.8, 9.5], "r²SCAN+rVV10": [-1.0, 0.4, 9.0, 9.8, 10.3], "optB88-vdW": [-0.73, 0.59, 6.9, 8.1, 8.8], "RPBE": [-0.92, 0.5, 8.0, 8.9, 9.5], "bonds_at_the_saddle": "C–H 1.92 Å", "log10_prefactor": 13.3}, {"step": "C2H4* → C2H4(g)", "rev-vdW-DF2": [1.38, 1.38, 2.6, 5.0, 6.7], "r²SCAN+rVV10": [1.38, 1.38, 2.6, 5.1, 6.8], "optB88-vdW": [1.48, 1.48, 1.5, 4.2, 6.0], "RPBE": [0.81, 0.81, 8.6, 10.0, 11.0], "log10_prefactor": 17.2}, {"step": "Cl* + H* → HCl*", "times": "3", "rev-vdW-DF2": [1.66, 1.69, -4.7, -1.6, 0.5], "r²SCAN+rVV10": [1.69, 1.73, -5.1, -2.0, 0.2], "optB88-vdW": [1.81, 1.86, -6.5, -3.1, -0.8], "RPBE": [1.66, 1.71, -4.9, -1.8, 0.4], "bonds_at_the_saddle": "Cl–H 1.47 Å", "log10_prefactor": 13.2}, {"step": "HCl* → HCl(g)", "times": "3", "rev-vdW-DF2": [11.0, 11.5, 11.9], "r²SCAN+rVV10": [0.34, 0.34, 10.8, 11.4, 11.8], "optB88-vdW": [0.35, 0.35, 10.8, 11.4, 11.8], "RPBE": [-0.02, 0.0, 13.0, 13.1, 13.1], "log10_prefactor": 14.4}, {"step": "F* + H* → HF*", "times": "6", "rev-vdW-DF2": [1.7, 1.77, -5.6, -2.2, 0.1], "r²SCAN+rVV10": [1.68, 1.75, -5.3, -2.0, 0.3], "optB88-vdW": [1.9, 1.97, -7.7, -4.0, -1.4], "RPBE": [1.69, 1.82, -5.7, -2.5, -0.2], "bonds_at_the_saddle": "F–H 1.20 Å", "log10_prefactor": 13.3}, {"step": "HF* → HF(g)", "times": "6", "rev-vdW-DF2": [0.42, 0.42, 10.6, 11.3, 11.8], "r²SCAN+rVV10": [0.51, 0.51, 9.7, 10.6, 11.2], "optB88-vdW": [0.42, 0.42, 10.6, 11.3, 11.8], "RPBE": [0.16, 0.16, 13.0, 13.1, 13.1], "log10_prefactor": 15.0}, {"step": "H* + O* → OH*", "times": "2", "rev-vdW-DF2": [0.05, 1.01, 2.9, 4.7, 5.9], "r²SCAN+rVV10": [-0.08, 0.96, 3.4, 5.1, 6.3], "optB88-vdW": [0.21, 1.17, 1.2, 3.3, 4.7], "RPBE": [-0.01, 1.03, 2.6, 4.5, 5.7], "bonds_at_the_saddle": "O–H 1.45 Å", "log10_prefactor": 13.5}, {"step": "OH* + H* → H2O*", "times": "2", "rev-vdW-DF2": [0.88, 1.3, -0.4, 2.0, 3.7], "r²SCAN+rVV10": [0.74, 1.37, -1.1, 1.4, 3.2], "optB88-vdW": [1.07, 1.41, -1.5, 1.1, 2.9], "RPBE": [0.77, 1.29, -0.2, 2.1, 3.7], "bonds_at_the_saddle": "O–H 1.32 Å", "log10_prefactor": 13.4}, {"step": "H2O* → H2O(g)", "times": "2", "rev-vdW-DF2": [0.76, 0.76, 8.1, 9.4, 10.2], "r²SCAN+rVV10": [0.89, 0.89, 6.8, 8.3, 9.3], "optB88-vdW": [0.76, 0.76, 8.1, 9.3, 10.2], "RPBE": [0.42, 0.42, 11.7, 12.4, 12.8], "log10_prefactor": 16.0}]}]}, "competing_reactions": {"fastest_steps_of_each_reactant_and_ligand": {"Cu(hfac)(cod)*": [{"step": "Cu(hfac)(cod)* → Cu(cod)* + hfac*", "note": "Its lowest proposed path had no saddle. Any further barrier is the height of a pose on that path over the lowest one.", "rev-vdW-DF2": [-0.78, 0.0, 13.0, 13.1, 13.1], "r²SCAN+rVV10": [-0.73, 0.0, 13.0, 13.1, 13.1], "optB88-vdW": [-0.65, 0.0, 13.0, 13.1, 13.1], "RPBE": [-0.47, 0.35, 9.1, 9.7, 10.2], "log10_prefactor": 13.1}, {"step": "Cu(hfac)(cod)* → Cu(CF2C(O)CHC(CF3)O)(cod)* + F*, with no saddle by assumption", "values": "as above"}, {"step": "Cu(hfac)(cod)* → Cu(hfac)* + cod*", "rev-vdW-DF2": [-0.75, 0.47, 9.0, 9.8, 10.4], "r²SCAN+rVV10": [-0.55, 0.67, 6.8, 8.0, 8.9], "optB88-vdW": [-0.78, 0.43, 9.4, 10.1, 10.7], "RPBE": [-0.61, 0.52, 8.5, 9.4, 10.0], "bonds_at_the_saddle": "Cu–C 3.60 Å", "log10_prefactor": 14.0}, {"step": "Cu(hfac)(cod)* → Cu(hfac)(cod)(g)", "rev-vdW-DF2": [3.26, 3.26, -14.7, -8.7, -4.5], "r²SCAN+rVV10": [3.56, 3.56, -17.8, -11.3, -6.8], "optB88-vdW": [3.63, 3.63, -18.6, -11.9, -7.3], "RPBE": [1.13, 1.13, 8.1, 10.1, 11.4], "log10_prefactor": 20.0}], "AlCl3*": [{"step": "AlCl3* → AlCl2* + Cl*", "values": "as above"}, {"step": "AlCl3* → AlCl3(g)", "rev-vdW-DF2": [2.21, 2.21, -6.3, -2.4, 0.3], "r²SCAN+rVV10": [2.38, 2.38, -8.1, -3.8, -0.9], "optB88-vdW": [2.28, 2.28, -7.0, -3.0, -0.2], "RPBE": [1.41, 1.41, 2.2, 4.6, 6.3], "log10_prefactor": 17.1}], "H2*": [{"step": "H2* → H2(g)", "rev-vdW-DF2": [0.05, 0.05, 12.0, 12.0, 11.9], "r²SCAN+rVV10": [0.05, 0.05, 12.1, 12.0, 11.9], "optB88-vdW": [0.06, 0.06, 11.9, 11.9, 11.8], "RPBE": [-0.01, 0.0, 12.7, 12.5, 12.4], "log10_prefactor": 12.4}, {"step": "H2* → 2 H*", "values": "as above"}], "cod*": [{"step": "cod* → cod(g)", "values": "as above"}, {"step": "cod* → cyclo[CH2CH2CHCHCH2CHCHCH]* + H*", "rev-vdW-DF2": [0.24, 0.92, 4.1, 5.5, 6.5], "r²SCAN+rVV10": [0.3, 0.96, 3.6, 5.1, 6.2], "optB88-vdW": [0.18, 0.94, 3.8, 5.3, 6.3], "RPBE": [0.57, 1.26, 0.4, 2.5, 4.0], "bonds_at_the_saddle": "C–H 1.81 Å", "log10_prefactor": 13.6}], "hfac*": [{"step": "hfac* → CF2C(O)CHC(CF3)O* + F*", "rev-vdW-DF2": [-1.87, 0.01, 12.6, 12.6, 12.6], "r²SCAN+rVV10": [-1.89, 0.0, 12.9, 12.8, 12.8], "optB88-vdW": [-1.96, 0.0, 12.7, 12.7, 12.7], "RPBE": [-2.03, 0.06, 12.0, 12.1, 12.1], "bonds_at_the_saddle": "C–F 1.57 Å", "log10_prefactor": 12.6}, {"step": "hfac* → CF3C(O)CC(CF3)O* + H*", "rev-vdW-DF2": [0.68, 1.77, -3.5, -0.4, 1.7], "r²SCAN+rVV10": [0.75, 1.81, -3.9, -0.8, 1.4], "optB88-vdW": [0.67, 1.91, -4.9, -1.7, 0.6], "RPBE": [0.55, 1.67, -2.4, 0.5, 2.5], "bonds_at_the_saddle": "C–H 1.56 Å", "log10_prefactor": 15.1}]}, "the_precursor_alone": {"about": "One dose and purge of the precursor on the clean face at 400 °C, in rev-vdW-DF2's simulation.", "gases_given_off_less_taken_up_per_nm2": {"Cu(hfac)(cod)(g)": -1.1, "H2(g)": 0.86, "cod(g)": 0.52, "cyclo[CHCHCHCHCHCHCHCH](g)": 0.34, "cyclo[CH2CH2CHCHCHCHCHCH](g)": 0.19}, "left_on_each_nm2": {"F*": 6.3, "O*": 1.1, "CCCHC(C)O*": 1.0, "Al*": 0.78, "Cu*": 0.3}, "one_of_its_routes": "4/5 CuAl(s) + Cu(hfac)(cod)(g) → 1/5 Cu9Al4(s) + cod(g) + CCCHC(C)O* + 6 F* + O*", "steps": [{"step": "Cu(hfac)(cod)(g) → Cu(hfac)(cod)*", "values": "as above"}, {"step": "Cu(hfac)(cod)* → Cu(CF2C(O)CHC(CF3)O)(cod)* + F*, with no saddle by assumption", "values": "as above"}, {"step": "Cu(CF2C(O)CHC(CF3)O)(cod)* → Cu(cod)* + CF2C(O)CHC(CF3)O*", "values": "as above"}, {"step": "CF2C(O)CHC(CF3)O* → CF3C(O)CHC(CF)O* + F*", "values": "as above"}, {"step": "CF3C(O)CHC(CF)O* → CF2C(O)CHC(CF)O* + F*", "values": "as above"}, {"step": "Cu(cod)* → Cu* + cod*", "values": "as above"}, {"step": "cod* → cod(g)", "values": "as above"}, {"step": "CF2C(O)CHC(CF)O* → CC(O)CHC(CF2)O* + F*", "values": "as above"}, {"step": "CC(O)CHC(CF2)O* → CC(O)CHC(CF)O* + F*", "values": "as above"}, {"step": "CC(O)CHC(CF)O* → CC(O)CHC(C)O* + F*", "values": "as above"}, {"step": "CC(O)CHC(C)O* → CCCHC(C)O* + O*", "values": "as above"}, {"step": "Cu* → Cu(s)", "values": "as above"}, {"step": "9/5 CuAl(s) → 1/5 Cu9Al4(s) + Al*", "times": "4/9", "reaction_energy_eV": {"rev-vdW-DF2": 0.4, "r²SCAN+rVV10": 0.63, "optB88-vdW": 0.31, "RPBE": 0.45}}, {"step": "9/4 Cu(s) + Al* → 1/4 Cu9Al4(s)", "times": "4/9", "values": "as above"}]}, "by_thermodynamics": {"about": "Each reactant's most favourable overall reaction by itself or with the film, whatever its rate, among the calculated solids and this network's gases, by rev-vdW-DF2's free energy at 300 °C.", "Cu(hfac)(cod)": {"reaction": "151/5 CuAl(s) + Cu(hfac)(cod)(g) → 52/15 Cu9Al4(s) + 2/3 Al2O3(s) + 13/4 Al4C3(s) + 2 AlF3(s) + 13/4 CH4(g)", "electronic energy, and free energy at 200, 300 and 400 °C with each gas at 1 bar, in eV": {"rev-vdW-DF2": [-27.51, -28.57, -28.67, -28.8], "r²SCAN+rVV10": [-30.35, -31.41, -31.51, -31.64], "optB88-vdW": [-30.02, -31.08, -31.18, -31.31], "RPBE": [-22.16, -23.22, -23.32, -23.45]}, "agreement": "The functionals agree on the sign at 300 °C, where they differ by up to 8.19 eV, or 29% of its mean size."}, "AlCl3": {"reaction": "AlCl3(g) → 1/2 [AlCl3]2(g)", "electronic energy, and free energy at 200, 300 and 400 °C with each gas at 1 bar, in eV": {"rev-vdW-DF2": [-0.63, -0.22, -0.14, -0.06], "r²SCAN+rVV10": [-0.72, -0.3, -0.23, -0.15], "optB88-vdW": [-0.65, -0.24, -0.16, -0.08], "RPBE": [-0.46, -0.05, 0.03, 0.11]}, "agreement": "The functionals disagree on the sign at 300 °C, where they differ by up to 0.26 eV, or 186% of its mean size."}, "H2": "none"}, "decomposition_in_the_gas": {"method": "Single points in Gaussian bases in our DFT code, on PBE0-D3(BJ) structures, for the single steps that a search with the learned potential OrbMol-v2 found likeliest. Saddles have transition-state theory's rates, and bonds that break without one a ceiling, from rejoining at every collision. The rates are for 10 Pa of the vapour in 100 Pa of N2, and are forward ones alone, so less is lost where the products rejoin. Surfaces, chains and routes of several steps aren't counted, and can be far faster. Against 5 measured rates of silanes' and aluminium alkyls' eliminations at high pressure, the rates were off by a mean factor of 18.1 in ωB97M-V, 19.8 in PBE0-D3(BJ) and 86.0 in r²SCAN-D4. As free-energy barriers, in ωB97M-V, 8 differences between them of over 0.2 eV (0.68 on average) were 29% off, and 100% had the right sign. So ωB97M-V missed our pass mark (tenfold, with differences under 50% off and 85% right in sign). No transition metal's rate was checked, nor the slowing at low pressure. These rates aren't in the simulation.", "Cu(hfac)(cod)": {"fastest_at_400_°C": "Cu(hfac)(cod) → Cu(hfac) + cod", "doubts": ["A cyclic diene can pass its hydrogens to the metal and on to another ligand, or lose them as H2, in several steps, which the total lacks."], "log10 of a ceiling on the calculated channels' forward rate per second at 200, 300 and 400 °C": {"ωB97M-V": [0.4, 3.7, 6.0], "PBE0-D3(BJ)": [-0.7, 2.9, 5.3], "r²SCAN-D4": [-4.5, -0.3, 2.7], "ωB97M(2)": [-2.8, 1.1, 3.8]}}, "AlCl3": {"fastest_at_400_°C": "AlCl3 → AlCl2 + Cl", "log10 of a ceiling on the calculated channels' forward rate per second at 200, 300 and 400 °C": {"ωB97M-V": [-40.4, -30.4, -24.0], "PBE0-D3(BJ)": [-38.6, -28.8, -22.6], "r²SCAN-D4": [-38.8, -29.1, -22.9], "ωB97M(2)": [-39.3, -29.6, -23.4], "CCSD(T)": [-39.3, -29.6, -23.4]}, "notes_on_the_results": {"doubts": ["The splitting of Al2Cl6 isn't counted as decomposition. In ωB97M-V, 0.134% of the formula units in 10 Pa are single AlCl3 at 100 °C, and 99.8% at 400 °C. The total lacks their reactions with each other, and the oligomers' own channels."]}}, "H2": {"fastest_at_400_°C": "H2 → 2 H", "log10 of a ceiling on the calculated channels' forward rate per second at 200, 300 and 400 °C": {"ωB97M-V": [-39.8, -31.6, -25.8], "PBE0-D3(BJ)": [-38.0, -30.1, -24.5], "r²SCAN-D4": [-39.4, -31.3, -25.6], "ωB97M(2)": [-39.8, -31.6, -25.8], "CCSD(T)": [-40.2, -31.9, -26.1]}}}}, "simulated_growth": {"about": "Simulated every 25 °C. Growth is the metal's atoms a nm² in the last cycle, and counts from 0.15. It's unlimited, as in chemical vapour deposition, if it's over 30 or if a dose of the precursor by itself still deposits over a quarter as much after 200 to 1,900 s of it, on the shared steps, which lack any traps or routes that this cycle's add. That deposit may then still be changing, by tenfold or more. What one reactant deposits otherwise is named at about that share, and etching is a net loss of the metal. Such rates assume an endless supply of gas. Self-limited growth needn't be saturated, since the cycle may clear the residues that stop a reactant by itself. A window is where growth is self-limited, the metal's share of the deposit is within 9 at.% of the film's, the precursor doesn't go on depositing with its residues, and no foreign solid is named. One is named only if it's favoured at the end of every dose (in unlimited growth, of the precursor's), among the elements and the incomplete set of compounds, nearly all binary, that were calculated. The face also has to hold over one atom a nm² of each of its foreign elements, even if only in whole ligands, so a solid may be favoured within a window too. Of several, the one that gains most for each of its atoms is named, though another may be more stable. All four functionals put every checked deposition from a halide, a carbonyl or RuO4 too far uphill, by about half of its enthalpy's mean size, so a lack of growth, or etching, may be false even where they agree.", "doubt": "As the precursor lands, a ligand already lets go of much of its hold on the metal, so its binding includes that, and its first barriers aren't those of the whole molecule. Whether a search finds such a form is partly chance, and can make similar precursors' binding differ by over 2 eV. The precursor's carbon has no sink in the model's main runs, so any that stays shuts the face, and limits the growth by assumption. A lack of deposition by the precursor alone, or a window's upper end, is therefore no sign that it's stable. In the other limit, if its carbon can also become graphite with no barrier, which may be too easy, the precursor alone still stops up to 650 °C in rev-vdW-DF2. Other residues, or fragments that don't reach bare C, can still shut the face, so that is no sign of stability either. Near or below the simulated amounts of F* and O*, DFT's layers rebuild the face or react, so their saturation is unsure, and a real face may go on reacting.", "rev-vdW-DF2": {"outcomes": {"50 to 325 °C": "no growth of CuAl, with solid Al2O3 favoured", "350 to 550 °C": "no growth of CuAl", "575 to 600 °C": "etching", "625 to 650 °C": "etching; a dose converts or removes nearly all of the main solid within reach, so the amounts may depend on that assumed depth"}, "°C": [100, 150, 200, 250, 300, 350, 400], "Cu in a cycle": [0, 0, 0, 0, -0.011, 0.0066, 0], "Al in a cycle": [0, 0, -0.016, -0.0057, -0.015, 0, 0], "Cu from the precursor alone, with no sink for its carbon": [0, 0, 0, 0, 0, 0, 0], "Cu from the precursor alone, if its residues can form solids, and its carbon graphite, with no barrier": [0, 0, 0, 0, 0, 0, 0], "still_changing_in_the_last_cycle": "275 to 350 °C", "where_the_film_loses_almost_only_Al,_which_can't_last": "200 °C", "earlier_cycles_that_did_grow_where_the_last_doesn't,_if_ten_or_more": {"400 °C": 14}, "C left in broken ligands by its first dose": [5.7, 5.7, 5.7, 5.6, 5.4, 5.2, 5.2], "at_400_°C_where_the_cycles_give_no_growth": {"left_on_each_nm2": {"O*": 11, "Cu*": 8.2, "Cl*": 3.7}, "most_limiting_step": "OH* + H* → H2O*, in the dose and purge of H2. Its barrier on the bare face is 1.30 eV. Made ten times faster both ways, it raises the growth a few cycles later from 0.0005 to 0.003, the most of 29 tried that pile up no residue. Over the last 20 of 200 more cycles the mean growth is 0.0041 with that haste, and 0.0005 without."}}, "r²SCAN+rVV10": {"outcomes": {"50 to 525 °C": "no growth of CuAl, with solid Al2O3 favoured", "550 to 650 °C": "no growth of CuAl"}, "°C": [100, 150, 200, 250, 300, 350, 400], "Cu in a cycle": [0, 0, 0, 0, 0.0092, 0.008, 0], "Al in a cycle": [0, 0, 0, 0, 0, 0, 0], "Cu from the precursor alone, with no sink for its carbon": [0.019, 0, 0, 0, 0, 0, 0], "Cu from the precursor alone, if its residues can form solids, and its carbon graphite, with no barrier": [0.019, 0, 0, 0, 0, 0, 0], "still_changing_in_the_last_cycle": "350 to 400 and 525 °C", "C left in broken ligands by its first dose": [4.3, 6.0, 6.3, 6.1, 5.8, 5.8, 5.7], "at_400_°C_where_the_cycles_give_no_growth": {"left_on_each_nm2": {"O*": 11, "Cl*": 2.0, "Cu*": 0.3}, "most_limiting_step": "None was confirmed. Making Cl* + H* → HCl* ten times faster both ways raises the growth a few cycles later from 0.00088 to 0.0076, the most of 28 tried that pile up no residue, but that gain fades. Over the last 20 of 200 more cycles the mean growth is 0.00015 with that haste, and 0.00015 without. No other step was followed so long."}}, "optB88-vdW": {"outcomes": {"50 to 250 °C": "no growth of CuAl, with solid Al2O3 favoured", "275 °C": "no growth of CuAl, with solid C favoured", "300 °C": "no growth of CuAl, with solid Al2O3 favoured", "325 to 525 °C": "no growth of CuAl", "550 to 600 °C": "etching", "625 to 650 °C": "etching; a dose converts or removes nearly all of the main solid within reach, so the amounts may depend on that assumed depth"}, "°C": [100, 150, 200, 250, 300, 350, 400], "Cu in a cycle": [0, 0, 0, -0.019, 0, 0.011, 0.0086], "Al in a cycle": [0, 0, -0.0057, -0.024, -0.034, 0, 0], "Cu from the precursor alone, with no sink for its carbon": [0, 0, 0, 0, 0, 0, 0], "Cu from the precursor alone, if its residues can form solids, and its carbon graphite, with no barrier": [0, 0, 0, 0, 0, 0, 0], "still_changing_in_the_last_cycle": "200, 250, 300 and 400 °C", "where_the_film_loses_almost_only_Al,_which_can't_last": "175 °C", "C left in broken ligands by its first dose": [6.7, 6.0, 5.7, 5.7, 5.7, 5.6, 5.6], "at_400_°C_where_the_cycles_give_no_growth": {"left_on_each_nm2": {"O*": 10, "Cu*": 8.2, "Cl*": 5.9, "F*": 0.57}, "most_limiting_step": "The face is still slowly filling with O, of which the doses remove less than they bring."}}, "RPBE": {"outcomes": {"50 to 225 °C": "no growth of CuAl, with solid Al2O3 favoured", "250 to 400 °C": "no growth of CuAl, with solid C favoured", "425 to 450 °C": "etching, with solid C favoured", "475 °C": "etching", "500 to 650 °C": "etching; a dose converts or removes nearly all of the main solid within reach, so the amounts may depend on that assumed depth"}, "°C": [100, 150, 200, 250, 300, 350, 400], "Cu in a cycle": [0, 0, -0.018, 0, 0, 0.0071, -0.052], "Al in a cycle": [0, -0.0088, -0.018, -0.0053, 0, 0, -0.052], "Cu from the precursor alone, with no sink for its carbon": [0, 0, 0, 0, 0, 0, 0], "Cu from the precursor alone, if its residues can form solids, and its carbon graphite, with no barrier": [0, 0, 0, 0, 0, 0, 0], "still_changing_in_the_last_cycle": "175 to 225, 300 and 400 °C", "where_the_film_loses_almost_only_Al,_which_can't_last": "150 and 250 to 275 °C", "C left in broken ligands by its first dose": [3.9, 3.7, 3.5, 3.4, 3.3, 3.1, 3.0], "at_400_°C_where_the_cycles_give_no_growth": {"left_on_each_nm2": {"Cu*": 8.2, "O*": 5.8, "Cl*": 3.6, "CCCCC*": 0.69}}}, "rev-vdW-DF2, if every adsorbate crowds every other": {"50 to 325 °C": "no growth of CuAl, with solid Al2O3 favoured", "350 to 500 °C": "no growth of CuAl, with solid C favoured", "525 to 575 °C": "no growth of CuAl", "600 to 650 °C": "etching"}, "rev-vdW-DF2, if a metal atom can join or leave the film with one halogen, as at a kink": {"50 to 325 °C": "no growth of CuAl, with solid Al2O3 favoured", "350 to 550 °C": "no growth of CuAl", "575 to 600 °C": "etching", "625 to 650 °C": "etching; a dose converts or removes nearly all of the main solid within reach, so the amounts may depend on that assumed depth"}}, "one_simulated_cycle": {"about": "Cycle 100 of rev-vdW-DF2's simulation at 400 °C, on each nm². Only the largest amounts are given.", "doses": [{"dose": "Cu(hfac)(cod)", "gases_given_off_less_taken_up": {}, "left_after_its_purge": {"O*": 11, "Cu*": 8.2, "Cl*": 3.7}, "change_in_solids": {}}, {"dose": "AlCl3", "gases_given_off_less_taken_up": {"AlCl(g)": 0.77, "AlCl3(g)": -0.75, "[AlCl3]2(g)": -0.0099}, "left_after_its_purge": {"O*": 11, "Cu*": 8.2, "Cl*": 5.2}, "change_in_solids": {"Cu(s)": -0.026}}, {"dose": "H2", "gases_given_off_less_taken_up": {"HCl(g)": 1.5, "H2(g)": -0.77}, "left_after_its_purge": {"O*": 11, "Cu*": 8.2, "Cl*": 3.7}, "change_in_solids": {"Cu(s)": 0.026}}]}, "simulated_window_up_to_400_°C": {"rev-vdW-DF2": "none", "r²SCAN+rVV10": "none", "optB88-vdW": "none", "RPBE": "none", "agreement": "No functional has one.", "rev-vdW-DF2, if every adsorbate crowds every other": "none", "rev-vdW-DF2, if the steps whose tops weren't found have no barrier": "none", "rev-vdW-DF2, if a metal atom can join or leave the film with one halogen, as at a kink": "none"}}